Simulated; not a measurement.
{"formula": "KSrMnCl6", "space_group": "C2/c", "property": "effective masses", "method": {"name": "r²SCAN+U+rVV10 without spin–orbit coupling or phonons, as the bare bands' conductivity masses, averaged over each edge's carriers at 300 K", "program": "The DFT code and BoltzTraP2 26.3.1"}, "notes": ["A carrier's mass is the harmonic mean over directions.", "The distance to the next band is the least at one k-point, among the states within 0.1 eV of the edge.", "A density-of-states mass is that of one band with both spins which would hold as many carriers.", "The moments are held in their order, which a real crystal may have lost at 300 K. Another order, even of nearly the same energy, can halve or double a heavy mass.", "Values are capped at 50 mₑ. A heavier mass is only rough, and the interpolation's noise can make it far too light.", "These masses can depend strongly on the U, and with the same U two codes differed by a quarter in one of our tests. Real carriers in such a crystal may hop as small polarons, which are left out.", "Coordinates of k are in the reciprocal axes of the conventional cell.", "The remaining notes are on the crystal's structure and ground state.", "In our tests on five chlorides and bromides, the gap in r²SCAN with a U was up to 1.5 eV too narrow.", "r²SCAN+U+rVV10 can choose the wrong magnetic order, or give one to a crystal that really has none."], "caution": "Some of these results are doubtful; see the notes after them.", "structure": {"cell": {"a": 7.241, "b": 11.787, "c": 12.295, "beta": 93.01}, "sites": [["K", "4a", 0, 0, 0], ["Sr", "4e", 0, 0.3208, 0.25], ["Mn", "4e", 0, 0.6641, 0.25], ["Cl", "8f", 0.1297, 0.4755, 0.8644], ["Cl", "8f", 0.1488, 0.1979, 0.8588], ["Cl", "8f", 0.2203, 0.1651, 0.3709]], "relaxed_in": "r²SCAN+U+rVV10 (U = 1.7 eV on Mn)", "starting_structure": "a calculated one from the Alexandria database"}, "values": {"electron_mass_mₑ": 24, "electron_masses_by_direction_mₑ": {"at 11° from [101]": 14, "along b": 22, "at 18° from [10−1]": "over 50"}, "electron_density_of_states_mass_mₑ": 8.0, "effective_density_of_conduction_states_at_300_K_per_cm3": 5.7e+20, "conduction_bottom_at": "zone-boundary point k = (0, 1, 0)", "distance_to_the_next_conduction_band_of_its_spin_eV": 0.0, "distance_to_the_conduction_bottom_of_the_other_spin_eV": 2.68, "hole_mass_mₑ": 21, "hole_masses_by_direction_mₑ": {"at 14° from [10−1]": 8.9, "at 15° from [101]": "over 50", "along b": "over 50"}, "hole_density_of_states_mass_mₑ": 11, "effective_density_of_valence_states_at_300_K_per_cm3": 9.6e+20, "valence_top_at": "Γ", "distance_to_the_next_valence_band_of_its_spin_eV": 0.0, "distance_to_the_valence_top_of_the_other_spin_eV": 0.43}, "ground_state": {"method": "r²SCAN+U+rVV10", "program": "dft", "energy_above_hull_meV_per_atom": 84, "magnetic_order": "ferromagnetic", "kind_of_order_is_decided_in_this_method": false}, "notes_on_the_results": {"notes": ["Electrons, whose edge lies at the zone-boundary point k = (0, 1, 0): 14.2 mₑ at 11° from [101], 21.9 along b and 89 at 18° from [10−1], with a harmonic mean of 23.6. Their density-of-states mass, that of one band with both spins which would hold as many carriers as all their valleys do, is 8.04 mₑ. At the edge's own wavevector, the next band of its spin lies 0.09 eV higher. Among the states within 0.1 eV of the edge, that vertical distance falls to zero. The other spin's edge lies about 2.68 eV higher.", "Holes, whose edge lies at Γ: 8.90 mₑ at 14° from [10−1], 56 at 15° from [101] and 92 along b, with a harmonic mean of 21.3. Their density-of-states mass, that of one band with both spins which would hold as many carriers as all their valleys do, is 11.4 mₑ. At the edge's own wavevector, the next band of its spin lies 0.06 eV lower. Among the states within 0.1 eV of the edge, that vertical distance falls to zero. The other spin's edge lies about 0.43 eV lower.", "The gap of these bands, 0.70 eV, is well under HSE06's, 1.81, but HSE06 can overstate the gaps of such compounds, so either may be the nearer.", "The remaining notes are on the crystal's structure and ground state.", "The crystal's relaxation began in space group P-31c with 18 atoms in the primitive cell, and didn't keep that symmetry.", "The magnetic order is undecided, since the lowest states are too close to rank with confidence."], "on_the_method": {"known_error": "We have no test on magnets or on bands as narrow as its electrons' and holes', whose masses depend strongly on the functional and the U, and whose real carriers often hop as small polarons."}}, "run_times": {"this_property": ["r²SCAN+U+rVV10 single point with band energies, 5 runs (18 atoms, 108 k-points, spin-polarised): from 24 s (bands at 110 k-points) to 1.9 min (bands at 320 k-points) on 16 vCPUs, summing to 6.5 min.", "BoltzTraP2, band interpolation and Boltzmann transport (18 atoms, 6 bands, 304 irreducible k-points): 2 s on 4 vCPUs (AMD EPYC).", "Together these used 1.7 vCPU-hours."]}}